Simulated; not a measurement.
{"series": "Responses to fields and strains: ZrO2 with 2 X on cation sites, 1 anion vacancy and 2 uncompensated anion vacancies, in a cell of 32 formula units, stress-free", "what_changes": "the element X", "about": "These values are gathered from the members' own records, and the series may have further members that aren't given here. A pair of members is compared in the methods that have both. The methods disagree on it if two put it in opposite orders, each by more than any stated margin, and it's otherwise too close to tell if one is within that margin. Signs are counted likewise. A percentage is null where the mean size is within the margin. Agreement between methods doesn't show that they're right.", "quantities": [{"quantity": "the polar phase's mean static permittivity"}, {"quantity": "the polar phase's e33, in C/m²"}, {"quantity": "the polar phase's d33 with its plane clamped, in pm/V"}, {"quantity": "the tetragonal phase's mean static permittivity", "methods_and_checks": ["DFT, for one domain at 0 K, from structures that the learned potential PET-MAD proposed. Each functional has its own relaxations. Against measurements, the static permittivity of stress-free cells in r²SCAN+rVV10 had errors of −31 to +145% (8 values) in HfO2 and its alloys and −11 to +27% (6 values) in ZrO2 and its alloys."], "agreement": {"margin": 0.4, "all methods": {"on_each_pair's_order": {"agree": 5, "disagree": 0, "too_close_to_tell": 1}}, "r²SCAN against r²SCAN+rVV10": {"on_each_pair's_order": {"agree": 5, "disagree": 0, "too_close_to_tell": 1}, "mean_difference": 3.9, "mean_absolute_difference_as_percent_of_the_mean_size": 9.4}, "PBEsol against r²SCAN+rVV10": {"on_each_pair's_order": {"agree": 5, "disagree": 0, "too_close_to_tell": 1}, "mean_difference": 3.63, "mean_absolute_difference_as_percent_of_the_mean_size": 8.7}, "LDA against r²SCAN+rVV10": {"on_each_pair's_order": {"agree": 5, "disagree": 0, "too_close_to_tell": 1}, "mean_difference": -3.47, "mean_absolute_difference_as_percent_of_the_mean_size": 8.4}, "HSE06 against r²SCAN+rVV10": {"on_each_pair's_order": {"agree": 5, "disagree": 0, "too_close_to_tell": 1}, "mean_difference": 2.13, "mean_absolute_difference_as_percent_of_the_mean_size": 5.1}}}, {"quantity": "the monoclinic phase's mean static permittivity"}]}